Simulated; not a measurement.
{"formula": "BaCu3O4", "space_group": "Cmmm", "property": "band gap and magnetic moments under pressure", "method": {"name": "r²SCAN, from cells of slightly less and more volume with the shape and atoms relaxed, at 0 K", "program": "dft", "known_error": "In our tests of r²SCAN on nine mostly stiff crystals without moments, the gap's dE/d ln V was on average 1.0 eV from the measured one and its dE/dP 7 meV per GPa, though a soft crystal's error per GPa can be many times that, and those tests say nothing of a magnet's slopes."}, "notes": ["The remaining notes are on the crystal's structure and ground state.", "r²SCAN can choose the wrong magnetic order, or give one to a crystal that really has none."], "caution": "Some of these results are doubtful; see the notes after them.", "structure": {"cell": {"a": 5.508, "b": 10.973, "c": 3.955}, "sites": [["Ba", "2a", 0, 0, 0], ["Cu", "2c", 0.5, 0, 0.5], ["Cu", "4j", 0, 0.2472, 0.5], ["O", "8q", 0.2425, 0.3721, 0.5]], "relaxed_in": "r²SCAN", "starting_structure": "a calculated one from the Materials Project"}, "values": {"gap_slope_with_pressure_meV_per_GPa": 1.2, "gap_slope_with_log_volume_eV": -0.08, "least_direct_gap_slope_with_log_volume_eV": 0.06, "log_moment_slope_with_log_volume": 0.11, "hydrostatic_bulk_modulus_GPa": 63.9}, "ground_state": {"method": "r²SCAN", "program": "dft", "energy_above_hull_meV_per_atom": 11, "band_gap_eV": 0.58, "magnetic_order": "antiferromagnetic"}, "notes_on_the_results": {"notes": ["With 2% less and more volume (steps of 0.02 in ln V), and the shape and atoms relaxed, in the same magnetic order, the pressure changes by +1.33 and −1.23 GPa, which is a bulk modulus of 63.9 GPa. Each 1% of volume changes a by 0.09%, b by 0.09% and c by 0.82%.", "The r²SCAN gap changes by +1 meV when squeezed and by −2 meV when stretched, so dE/d ln V is −0.08 eV and dE/dP is 1.2 meV per GPa.", "The least direct gap changes by −1 meV when squeezed and by +1 meV when stretched, so its dE/d ln V is 0.06 eV and its dE/dP is −0.9 meV per GPa.", "The integral of the spin density's size, which is 0.29 μB per atom, changes by −0.22% when squeezed and by +0.23% when stretched, so d ln m/d ln V is 0.11.", "A slope of under 1 eV in the volume is within the method's error, so even its sign is unsure.", "The remaining notes are on the crystal's structure and ground state.", "Learned potentials relaxed some other structures of this formula and put them higher, and DFT didn't calculate them, so one may still be lower.", "Without a U, the gap in r²SCAN of a compound with moments on an open d shell can be several times too narrow."]}, "run_times": {"this_property": ["r²SCAN relaxation in a fixed cell, 6 runs (16 atoms, 180 k-points, spin-polarised): from 29 s to 82 s (both of those: 4 steps) on 16 vCPUs, summing to 4.7 min.", "r²SCAN single point with band energies, 3 runs (16 atoms, 180 k-points, bands at 45 k-points, spin-polarised): 13 to 38 s each on 16 vCPUs (AMD EPYC), summing to 64 s.", "Together these used 92 vCPU-minutes."]}}